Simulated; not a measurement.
{"formula": "K2La(NO3)5·2H2O", "space_group": "Fdd2", "property": "electric field gradients and quadrupole couplings", "method": {"name": "r²SCAN", "program": "dft", "known_error": "In our tests on 74 crystals, 83 quadrupole couplings of various elements lay typically 10% from the measured ones, and within 25% four times in five, though small ones can be far off."}, "notes": ["The gradients are for atoms at rest. Vzz is the tensor's principal value of largest size. A coupling is the size of eQVzz/h, for the isotope's tabulated quadrupole moment Q (Stone, IAEA, INDC(NDS)-0833, 2021). A site's number counts its element's sites in the structure's order.", "Our tests had no ²H, and no ¹⁴N in a molecule. Where water or a CH₃, NH₃ or NH₄ group turns, a measured coupling is an average, and can be far smaller.", "The remaining notes are on the crystal's structure and ground state.", "The gap in r²SCAN is typically 20 to 30% too narrow, by our tests."], "caution": "Some of these results are doubtful; see the notes after them.", "structure": {"cell": {"a": 11.292, "b": 21.328, "c": 12.326}, "sites": [["K", "16b", 0.057, 0.1022, 0], ["La", "8a", 0, 0, 0.5161], ["N", "8a", 0, 0, 0.7704], ["N", "16b", 0.0131, 0.2403, 0.3268], ["N", "16b", 0.0582, 0.0748, 0.3065], ["H", "16b", 0.0335, 0.3527, 0.9742], ["H", "16b", 0.067, 0.1418, 0.556], ["O", "8a", 0, 0, 0.8704], ["O", "16b", 0.0101, 0.3761, 0.0386], ["O", "16b", 0.0264, 0.2111, 0.7801], ["O", "16b", 0.0417, 0.4546, 0.2173], ["O", "16b", 0.0468, 0.4386, 0.8353], ["O", "16b", 0.0634, 0.2996, 0.858], ["O", "16b", 0.078, 0.1026, 0.221], ["O", "16b", 0.1093, 0.3089, 0.6191], ["O", "16b", 0.119, 0.2321, 0.3412]], "relaxed_in": "r²SCAN", "starting_structure": "a calculated one from the Materials Project"}, "values": {"sites": {"K": {"Vzz_1e21_V_per_m2": 0.96, "asymmetry": 0.72, "isotope": "39K", "quadrupole_coupling_size_MHz": 1.4, "highest_NQR_line_MHz": 0.759}, "La": {"Vzz_1e21_V_per_m2": 2.16, "asymmetry": 0.57, "isotope": "139La", "quadrupole_coupling_size_MHz": 10.7, "highest_NQR_line_MHz": 2.22}, "N1": {"Vzz_1e21_V_per_m2": 0.31, "asymmetry": 0.77, "Vzz_axis": "at 90° to its shortest bond (to O)", "isotope": "14N", "quadrupole_coupling_size_MHz": 0.152, "highest_NQR_line_MHz": 0.144}, "N2": {"Vzz_1e21_V_per_m2": 0.59, "asymmetry": 0.42, "Vzz_axis": "at 80° to its shortest bond (to O)", "isotope": "14N", "quadrupole_coupling_size_MHz": 0.29, "highest_NQR_line_MHz": 0.248}, "N3": {"Vzz_1e21_V_per_m2": 0.55, "asymmetry": 0.99, "isotope": "14N", "quadrupole_coupling_size_MHz": 0.271, "highest_NQR_line_MHz": 0.271}, "H1": {"Vzz_1e21_V_per_m2": 3.74, "asymmetry": 0.11, "isotope": "2H", "quadrupole_coupling_size_MHz": 0.258, "highest_NQR_line_MHz": 0.201}, "H2": {"Vzz_1e21_V_per_m2": 3.69, "asymmetry": 0.12, "isotope": "2H", "quadrupole_coupling_size_MHz": 0.255, "highest_NQR_line_MHz": 0.199}, "O1": {"Vzz_1e21_V_per_m2": 20.8, "asymmetry": 0.95, "isotope": "17O", "quadrupole_coupling_size_MHz": 12.9, "highest_NQR_line_MHz": 3.44}, "O2": {"Vzz_1e21_V_per_m2": -13.5, "asymmetry": 0.78, "isotope": "17O", "quadrupole_coupling_size_MHz": 8.35, "highest_NQR_line_MHz": 2.29}, "O3": {"Vzz_1e21_V_per_m2": 21.7, "asymmetry": 0.65, "isotope": "17O", "quadrupole_coupling_size_MHz": 13.4, "highest_NQR_line_MHz": 3.76}, "O4": {"Vzz_1e21_V_per_m2": 21.4, "asymmetry": 0.69, "isotope": "17O", "quadrupole_coupling_size_MHz": 13.2, "highest_NQR_line_MHz": 3.69}, "O5": {"Vzz_1e21_V_per_m2": 21.8, "asymmetry": 0.58, "isotope": "17O", "quadrupole_coupling_size_MHz": 13.5, "highest_NQR_line_MHz": 3.82}, "O6": {"Vzz_1e21_V_per_m2": 21.7, "asymmetry": 0.57, "isotope": "17O", "quadrupole_coupling_size_MHz": 13.4, "highest_NQR_line_MHz": 3.81}, "O7": {"Vzz_1e21_V_per_m2": 20.8, "asymmetry": 0.95, "isotope": "17O", "quadrupole_coupling_size_MHz": 12.9, "highest_NQR_line_MHz": 3.43}, "O8": {"Vzz_1e21_V_per_m2": 21.1, "asymmetry": 0.71, "isotope": "17O", "quadrupole_coupling_size_MHz": 13.1, "highest_NQR_line_MHz": 3.63}, "O9": {"Vzz_1e21_V_per_m2": -20.8, "asymmetry": 0.92, "isotope": "17O", "quadrupole_coupling_size_MHz": 12.9, "highest_NQR_line_MHz": 3.45}}}, "ground_state": {"method": "r²SCAN", "program": "dft", "energy_above_hull_meV_per_atom": 0, "magnetic_order": "none"}, "notes_on_the_results": {"notes": ["By Löwdin's projections, N1's p orbital along the axis of Vzz holds 0.99 electrons, and the two across it 1.06 each on average; N2's p orbital along the axis of Vzz holds 0.98 electrons, and the two across it 1.07 each on average; N3's p orbital along the axis of Vzz holds 0.98 electrons, and the two across it 1.07 each on average. These counts move charge from anions to cations, so they compare only between sites with like neighbours, and to about 0.03 electron. In our tests an imbalance of under 0.2 electron followed the gradient poorly.", "Where the asymmetry is near 1, Vzz's sign and axis say little."]}, "run_times": {"this_property": ["r²SCAN single point with electric field gradients (58 atoms, 63 k-points): 31 s on 16 vCPUs (AMD EPYC).", "r²SCAN single point (58 atoms, 63 k-points): 53 s on 16 vCPUs (AMD EPYC).", "Together these used 22 vCPU-minutes."]}}